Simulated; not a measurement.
{"series": "CH2CHCH* + O* → CH2CHC* + OH*, on the clean faces of conductors", "what_changes": "the face", "about": "These values are gathered from the members' own records, and the series may have further members that aren't given here. A pair of members is compared in the methods that have both. The methods disagree on it if two put it in opposite orders, each by more than any stated margin, and it's otherwise too close to tell if one is within that margin. Signs are counted likewise. A percentage is null where the mean size is within the margin. Agreement between methods doesn't show that they're right.", "quantities": [{"quantity": "the reaction's energy, in eV", "methods_and_checks": ["Plane-wave PAW DFT. rev-vdW-DF2 made the structures and vibrations, from starts that learned potentials proposed, and r²SCAN+rVV10, optB88-vdW and RPBE are single points on those structures. optB88-vdW is close kin to rev-vdW-DF2, so their agreement shows little, and RPBE has no dispersion, so it binds large fragments too weakly. A star marks what is adsorbed. Each fragment is alone in its cell on a clean face, where a film that grows is crowded and rough. Energies are electronic, with no zero-point energy unless they say so. Against 9 binding energies of H, O and small molecules on Ru, Rh and Ir, derived from measurements, the mean absolute error was 0.33 eV (29% of the mean size) in rev-vdW-DF2, 0.49 (43%) in r²SCAN+rVV10, 0.33 (29%) in optB88-vdW and 0.29 (25%) in RPBE. In rev-vdW-DF2, all of them were too strong. RPBE's error is mostly that of NH₃ and two alkanes, which it binds too weakly or not at all. In rev-vdW-DF2, 7 differences between them of over 0.2 eV (0.61 on average) were 25% off, and 100% had the right sign. So rev-vdW-DF2 missed our pass mark (0.2 eV and 25%, with differences under 50% off and 85% right in sign). Trends between faces are barely tested. No measured case had a halogen, a precursor or a large ligand, or was on Mo or a compound."], "members": [{"member": "Ir(111)", "rev-vdW-DF2": 0.06, "r²SCAN+rVV10": 0.05, "optB88-vdW": 0.09, "RPBE": 0.03}, {"member": "Ir(211)", "rev-vdW-DF2": 0.0, "r²SCAN+rVV10": -0.09, "optB88-vdW": 0.12, "RPBE": 0.19}, {"member": "Pt(111)", "rev-vdW-DF2": -0.08, "r²SCAN+rVV10": -0.13, "optB88-vdW": -0.04, "RPBE": -0.14}, {"member": "Rh(111)", "rev-vdW-DF2": 0.07, "r²SCAN+rVV10": 0.0, "optB88-vdW": 0.11, "RPBE": 0.13}, {"member": "Ru(0001)", "rev-vdW-DF2": 0.38, "r²SCAN+rVV10": 0.41, "optB88-vdW": 0.37, "RPBE": 0.33}], "agreement": {"margin": 0.05, "all methods but RPBE": {"on_each_member's_sign": {"agree": 1, "disagree": 1, "too_close_to_tell": 3}, "on_each_pair's_order": {"agree": 6, "disagree": 0, "too_close_to_tell": 4}}, "all methods": {"on_each_member's_sign": {"agree": 1, "disagree": 1, "too_close_to_tell": 3}, "on_each_pair's_order": {"agree": 6, "disagree": 2, "too_close_to_tell": 2}}, "r²SCAN+rVV10 against rev-vdW-DF2": {"on_each_member's_sign": {"agree": 2, "disagree": 0, "too_close_to_tell": 3}, "on_each_pair's_order": {"agree": 8, "disagree": 0, "too_close_to_tell": 2}, "mean_difference": -0.038, "mean_absolute_difference_as_percent_of_the_mean_size": 42.4, "mean_absolute_difference_in_changes_between_members_as_percent_of_their_mean_size": 30.3}, "optB88-vdW against rev-vdW-DF2": {"on_each_member's_sign": {"agree": 3, "disagree": 0, "too_close_to_tell": 2}, "on_each_pair's_order": {"agree": 7, "disagree": 0, "too_close_to_tell": 3}, "mean_difference": 0.044, "mean_absolute_difference_as_percent_of_the_mean_size": 40.7, "mean_absolute_difference_in_changes_between_members_as_percent_of_their_mean_size": 27.3}, "RPBE against rev-vdW-DF2": {"on_each_member's_sign": {"agree": 3, "disagree": 0, "too_close_to_tell": 2}, "on_each_pair's_order": {"agree": 7, "disagree": 2, "too_close_to_tell": 1}, "mean_difference": 0.022, "mean_absolute_difference_as_percent_of_the_mean_size": 66.1, "mean_absolute_difference_in_changes_between_members_as_percent_of_their_mean_size": 61.6}}}, {"quantity": "the barrier, as the rise from the reactants to the highest of them, the top and the products, in eV", "methods_and_checks": ["Plane-wave PAW DFT. rev-vdW-DF2 made the structures and vibrations, from starts that learned potentials proposed, and r²SCAN+rVV10, optB88-vdW and RPBE are single points on those structures. optB88-vdW is close kin to rev-vdW-DF2, so their agreement shows little, and RPBE has no dispersion, so it binds large fragments too weakly. A star marks what is adsorbed. Each fragment is alone in its cell on a clean face, where a film that grows is crowded and rough. Energies are electronic, with no zero-point energy unless they say so. Against 15 barriers of small molecules on Ru, Rh, Ir and NiAl, derived from measurements (three are those of functionals that match molecular beams, one of them RPBE), the mean absolute error was 0.41 eV (46% of the mean size) in rev-vdW-DF2, 0.50 (55%) in r²SCAN+rVV10, 0.35 (39%) in optB88-vdW and 0.16 (18%) in RPBE. On average rev-vdW-DF2 put the 7 from the gas 0.56 eV (77%) too low, the 5 splittings on the surface 0.29 eV (31%) too low and the 3 recombinations 0.28 eV (22%) too high. In rev-vdW-DF2, 29 differences between them of over 0.2 eV (0.87 on average) were 58% off, and 86% had the right sign. So rev-vdW-DF2 missed our pass mark (0.2 eV and 25%, with differences under 50% off and 85% right in sign). RPBE met it. Trends between faces are barely tested. No measured case had a halogen, a precursor or a large ligand, or was on Mo or a silicide."], "members": [{"member": "Ir(111)", "rev-vdW-DF2": 1.31, "r²SCAN+rVV10": 1.41, "optB88-vdW": 1.36, "RPBE": 1.33}, {"member": "Ir(211)", "rev-vdW-DF2": 1.89, "r²SCAN+rVV10": 1.91, "optB88-vdW": 2.01, "RPBE": 2.25}, {"member": "Pt(111)", "rev-vdW-DF2": 1.35, "r²SCAN+rVV10": 1.44, "optB88-vdW": 1.43, "RPBE": 1.4}, {"member": "Rh(111)", "rev-vdW-DF2": 1.26, "r²SCAN+rVV10": 1.33, "optB88-vdW": 1.33, "RPBE": 1.32}, {"member": "Ru(0001)", "rev-vdW-DF2": 1.42, "r²SCAN+rVV10": 1.54, "optB88-vdW": 1.45, "RPBE": 1.4}], "agreement": {"margin": 0.05, "all methods but RPBE": {"on_each_member's_sign": {"agree": 5, "disagree": 0}, "on_each_pair's_order": {"agree": 7, "disagree": 0, "too_close_to_tell": 3}}, "all methods": {"on_each_member's_sign": {"agree": 5, "disagree": 0}, "on_each_pair's_order": {"agree": 7, "disagree": 0, "too_close_to_tell": 3}}, "r²SCAN+rVV10 against rev-vdW-DF2": {"on_each_member's_sign": {"agree": 5, "disagree": 0}, "on_each_pair's_order": {"agree": 8, "disagree": 0, "too_close_to_tell": 2}, "mean_difference": 0.08, "mean_absolute_difference_as_percent_of_the_mean_size": 5.5, "mean_absolute_difference_in_changes_between_members_as_percent_of_their_mean_size": 16.8}, "optB88-vdW against rev-vdW-DF2": {"on_each_member's_sign": {"agree": 5, "disagree": 0}, "on_each_pair's_order": {"agree": 7, "disagree": 0, "too_close_to_tell": 3}, "mean_difference": 0.07, "mean_absolute_difference_as_percent_of_the_mean_size": 4.8, "mean_absolute_difference_in_changes_between_members_as_percent_of_their_mean_size": 15.3}, "RPBE against rev-vdW-DF2": {"on_each_member's_sign": {"agree": 5, "disagree": 0}, "on_each_pair's_order": {"agree": 7, "disagree": 0, "too_close_to_tell": 3}, "mean_difference": 0.094, "mean_absolute_difference_as_percent_of_the_mean_size": 7.1, "mean_absolute_difference_in_changes_between_members_as_percent_of_their_mean_size": 58.4}}}]}